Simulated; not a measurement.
{"formula": "SrSeO4", "space_group": "P2_1/c", "property": "vacancy", "of": {"defect": "Sr vacancy", "charge": 0}, "method": {"name": "r²SCAN supercell, relaxed in a fixed cell", "program": "dft", "known_error": "In 25 pure metals the vacancy's energy was 0.3 eV from the measured one on average and up to 1.1 eV off, and five vacancies other than O's in compounds with a gap were 0.2 to 1.1 eV too low; no alloy or metallic compound was checked, and of magnetic compounds only two oxides, whose O vacancies were 0.3 and 0.9 eV too high."}, "notes": ["It is in a supercell of 72 atoms that repeats every 10.1 Å.", "In the compound the chemical potential of Sr is at most its element's, and wherever it is lower, the vacancy costs less by as much.", "Only the neutral defect was calculated, though in a crystal with a gap a charged one may cost less.", "The remaining notes are on the crystal's structure and ground state.", "The gap in r²SCAN is typically 20 to 30% too narrow, by our tests."], "caution": "Some of these results are doubtful; see the notes after them.", "values": {"formation_energy_with_its_atom_put_in_its_element_eV": 12.63, "the_same_with_no_atom_moved_eV": 13.04, "element_as": "fcc Sr (space group Fm-3m, ferromagnetic in r²SCAN, unlike the real metal; the moments lower that metal by about 8 meV per Sr atom)", "change_of_net_moment_muB": 2.0}, "structure": {"cell": {"a": 6.871, "b": 7.355, "c": 8.665, "beta": 127.03}, "sites": [["Sr", "4e", 0.1787, 0.1567, 0.2795], ["Se", "4e", 0.3085, 0.665, 0.1935], ["O", "4e", 0.1165, 0.6621, 0.6148], ["O", "4e", 0.1913, 0.5047, 0.2469], ["O", "4e", 0.3287, 0.6099, 0.0194], ["O", "4e", 0.4108, 0.2152, 0.1241]], "relaxed_in": "r²SCAN", "starting_structure": "a measured one from the Crystallography Open Database"}, "ground_state": {"method": "r²SCAN", "program": "dft", "energy_above_hull_meV_per_atom": 0, "magnetic_order": "none"}, "notes_on_the_results": {"notes": ["Those differ slightly, which adds to the error of any difference between the runs, and can by itself fail a check.", "Relaxing moves the nearest atoms: 9 O by between 0.24 Å inwards and 0.30 Å outwards. The distances that shorten by 0.4 Å or more, to under 3.6 Å, are 1 O–Sr from 3.31 to 2.90 Å, 1 O–O from 2.98 to 2.28 Å and 1 O–Se from 4.12 to 3.53 Å.", "The crystal's gap in r²SCAN is 4.67 eV, and the vacancy leaves 1.0 empty states in it, about 0.8 eV above the valence band, and 1.0 empty states about 0.1 eV above the valence band.", "Many real oxides, nitrides and halides trap a hole on one or two anions beside a cation's vacancy, and a functional without exact exchange tends to spread it. So such a vacancy's empty levels may lie much deeper in the gap, and nothing here shows that it is a shallow acceptor.", "A learned potential (PET-OMat) gave DFT its first guess. It also pushed the atoms around this vacancy to look for other minima, and the lowest that it reached in that way led DFT to the same energy as another starting structure. From the undistorted crystal, DFT reached the same energy. Four further starting structures for DFT had a new bond between two of the vacancy's anions. Those gave no clearly lower form. Also relaxed: the same site from a starting structure with bonded anions, 0.52 eV higher (its largest move is O's 1.84 Å and its shortest new contact is O–O at 1.21 Å); the same site from a starting structure with bonded anions, 1.08 eV higher (its largest move is O's 1.52 Å and its shortest new contact is O–O at 1.62 Å); the same site from a starting structure with bonded anions, 1.21 eV higher (its largest move is O's 2.06 Å and its shortest new contact is O–O at 1.56 Å); the same site from a starting structure with bonded anions, 1.41 eV higher."]}, "run_times": {"this_property": ["The learned potential PET-OMat, relaxations of a supercell with a vacancy (71 atoms, 1 defect position): 3.8 min on 16 vCPUs (AMD EPYC).", "r²SCAN relaxation in a fixed cell, 12 runs (8 k-points): from 36 s (71 atoms, 6 steps) to 2.5 min (71 atoms, spin-polarised, 14 steps) on 16 vCPUs (AMD EPYC), summing to 17 min.", "r²SCAN single point, 21 runs (71 atoms, spin-polarised): from 32 s (8 k-points) to 83 s (18 k-points) on 16 vCPUs (AMD EPYC), summing to 16 min.", "r²SCAN single point, 2 runs (24 atoms): 14 s (24 k-points) and 19 s (54 k-points) on 4 vCPUs (AMD EPYC).", "r²SCAN single point, 2 runs (71 atoms, 8 k-points, spin-polarised): 6.3 to 7.8 min each on 16 vCPUs (AMD EPYC).", "Together these used 14 vCPU-hours.", "Its runs, timed or not, include those on the perfect crystal, but not any shared ones behind its element's energy."]}}